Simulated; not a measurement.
{"formula": "Pt5Be4Zn", "space_group": "P4/mmm", "property": "orbital make-up of the electronic states", "method": {"name": "r²SCAN, with Löwdin's projections of the states", "program": "our DFT code", "known_error": "In our tests on 61 crystals, our DFT code and VASP agreed within 0.05 eV on a centre and 1 point on a share nine times in ten, but another choice of orbitals often changes a share by 10 to 60% of itself, and typically moves a centre by 0.1 eV, or by 0.3 for an early metal's d and 0.7 for a metal's p."}, "notes": ["Our DFT code projects the states on free atoms' orbitals, made orthogonal by Löwdin's method, and our own script averages over energy, so counts and shares are approximate.", "A shell's centre is the mean energy of the middle 80% of its filled states, over all its element's atoms, and its marks are the means around their 10% and 90% points. Its count includes its share of the bonds, so a formally empty shell has one too.", "In our tests against measurement (in arXiv:1505.05245 and arXiv:2007.11150), r²SCAN put the d states of Zn and Cd 1.6 to 3.2 eV too high.", "Energies are from the Fermi level, and states are counted down to −12 eV, or −17 for Zn 3d. A shell may have gaps between its marks, so its centre is a mean and needn't be a level. Weight in a distant band can pull a mark far out, and the centre too.", "Densities of states are of both spins, and are converged to about 5%, except beside narrow peaks and in dips. Those at the Fermi level are averaged over about 0.1 eV, so beside a steep edge they take in its tail.", "These states are calculated without spin–orbit coupling, which would split Pt 5d."], "caution": "Some of these results are doubtful; see the notes after them.", "values": {"filled_shells": {"Pt 5d": {"electrons_per_atom": 8.9, "centre_eV": -4.28, "lower_mark_eV": -6.9, "upper_mark_eV": -2.0}, "Zn 3d": {"electrons_per_atom": 10.0, "centre_eV": -7.56, "lower_mark_eV": -8.1, "upper_mark_eV": -6.5}}, "states_at_the_fermi_level_per_eV_per_atom": 0.15, "mean_states_per_eV_per_atom_in_ranges_from_the_fermi_level": {"−1.5 to 0 eV": 0.22, "−0.3 to 0 eV": 0.17, "0 to 0.3 eV": 0.15, "0 to 1.5 eV": 0.27}, "shares_at_the_fermi_level_percent": {"Pt 5d": 46, "Zn 3d": 1, "the rest": 54}, "states_at_the_fermi_level_per_eV_per_atom_of_its_element": {"Pt 5d": 0.14, "Zn 3d": 0.008}}, "structure": {"cell": {"a": 2.79, "c": 15.309}, "sites": [["Pt", "1a", 0, 0, 0], ["Pt", "2g", 0, 0, 0.1878], ["Pt", "2g", 0, 0, 0.3776], ["Be", "2h", 0.5, 0.5, 0.0957], ["Be", "2h", 0.5, 0.5, 0.2881], ["Zn", "1d", 0.5, 0.5, 0.5]], "relaxed_in": "r²SCAN", "starting_structure": "a guess, made by putting other elements into another crystal's structure, and relaxing or resizing it with learned potentials"}, "ground_state": {"method": "r²SCAN", "program": "our DFT code", "energy_above_hull_meV_per_atom": 0, "magnetic_order": "none"}, "notes_on_the_results": {"notes": ["Within 1.5 eV of the Fermi level the density of states, per eV and atom and averaged over about 0.1 eV, is highest (0.36) at +1.15 eV. Within 1.5 eV of the Fermi level it is lowest (0.15) at +0.05 eV.", "The rest of the states lies in shells that aren't named, such as most elements' outer s, or in no orbital, as between the atoms. At the Fermi level it is so large that the named shells are a poor description. Most metals' empty p shells aren't projected on, so their neighbours' counts and shares take in part of that weight."]}, "run_times": {"this_property": ["Our DFT code, r²SCAN single point with density of states (10 atoms, 507 k-points, 2,645-point k-mesh for the density of states): 20 s on 16 vCPUs (Intel Xeon)."]}}